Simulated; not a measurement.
{"formula": "K2Cu3CoF12", "space_group": "P-1", "property": "orbital make-up of the electronic states", "method": {"name": "r²SCAN+U (U = 3 eV on Cu and 2.3 eV on Co), with Löwdin's projections of the states", "program": "our DFT code", "known_error": "In our tests on eleven compounds of Cr to Ni, VASP's U, which acts on other orbitals than our DFT code's, gave the d states 1 to 9 points more of the valence edge, in one made the lowest empty state another band's, and moved the d states' centre up by up to 0.4 eV and the anion's p down by up to 0.6 in the five where those were compared, while another choice of orbitals often changes a share by 10 to 60% of itself."}, "notes": ["Our DFT code projects the states on free atoms' orbitals, made orthogonal by Löwdin's method, and our own script averages over energy, so counts and shares are approximate.", "A shell's centre is the mean energy of the middle 80% of its filled states, over all its element's atoms, and its marks are the means around their 10% and 90% points. Its count includes its share of the bonds, so a formally empty shell has one too.", "What a shell has below the lowest energy that is counted, as in the 2s bands of N, O and F, is left out, so its count can be short.", "Energies are from the valence-band top, and states are counted down to −12 eV, or −17 for K 3p. A shell may have gaps between its marks, so its centre is a mean and needn't be a level. Weight in a distant band can pull a mark far out, and the centre too.", "The U lowers the filled states of the shell that it acts on and raises the empty ones, so these figures depend on its size.", "The shares of the highest filled and the lowest empty state are means over any states that are degenerate with them. Those within 0.3 eV can differ, since a flatter band nearby can outweigh that state.", "The rest of the states lies in shells that aren't named, such as most elements' outer s, or in no orbital, as between the atoms. Most metals' empty p shells aren't projected on, so their neighbours' counts and shares take in part of that weight.", "The remaining notes are on the crystal's structure and ground state.", "In our tests on five chlorides and bromides, the gap in r²SCAN with a U was up to 1.5 eV too narrow. We have tested no fluoride, whose gap may be several eV too narrow.", "r²SCAN+U can choose the wrong magnetic order, or give one to a crystal that really has none.", "Where Cu is beyond divalent, the gap and the moments can be false: r²SCAN with a U gave both to LaCuO₃, whose films are paramagnetic metals (Wang et al., arXiv:2504.07369, 2025).", "With a U, an order of the d orbitals can distort a crystal far more than it really does."], "caution": "The crystal's structure or ground state is in some doubt; see the notes after the results.", "values": {"filled_shells": {"K 3p": {"electrons_per_atom": 6.0, "centre_eV": -10.57, "lower_mark_eV": -10.6, "upper_mark_eV": -10.5}, "Cu 3d": {"electrons_per_atom": 8.9, "centre_eV": -3.76, "lower_mark_eV": -6.6, "upper_mark_eV": -1.2}, "Co 3d": {"electrons_per_atom": 6.6, "centre_eV": -5.09, "lower_mark_eV": -7.2, "upper_mark_eV": -1.5}, "F 2p": {"electrons_per_atom": 5.7, "centre_eV": -3.0, "lower_mark_eV": -5.3, "upper_mark_eV": -1.5}}, "shares_within_0.3_eV_of_the_valence_band_top_percent": {"Cu 3d": 55, "F 2p": 43, "the rest": 2}, "shares_within_0.3_eV_of_the_conduction_band_bottom_percent": {"Cu 3d": 59, "F 2p": 38, "the rest": 3}, "shares_of_the_highest_filled_state_percent": {"Cu 3d": 52, "F 2p": 46, "the rest": 2}, "shares_of_the_lowest_empty_state_percent": {"Cu 3d": 62, "F 2p": 35, "the rest": 3}, "other_spins_edge_below_the_valence_band_top_eV": 0.5, "other_spins_edge_above_the_conduction_band_bottom_eV": 0.81, "top_and_bottom_have_opposite_spins": false}, "structure": {"cell": {"a": 6.493, "b": 7.033, "c": 7.063, "alpha": 61.76, "beta": 88.72, "gamma": 63.61}, "sites": [["K", "2i", 0.3925, 0.6806, 0.686], ["Cu", "1a", 0, 0, 0], ["Cu", "1c", 0, 0.5, 0], ["Cu", "1d", 0.5, 0, 0], ["Co", "1g", 0, 0.5, 0.5], ["F", "2i", 0.0484, 0.3542, 0.3098], ["F", "2i", 0.1086, 0.1539, 0.7483], ["F", "2i", 0.1459, 0.7078, 0.9914], ["F", "2i", 0.2894, 0.8981, 0.1695], ["F", "2i", 0.3016, 0.4333, 0.5342], ["F", "2i", 0.3671, 0.2769, 0.029]], "relaxed_in": "r²SCAN+U (U = 3 eV on Cu and 2.3 eV on Co)", "starting_structure": "a calculated one from the Alexandria database"}, "ground_state": {"method": "r²SCAN+U", "program": "our DFT code", "energy_above_hull_meV_per_atom": 1, "magnetic_order": "ferrimagnetic", "kind_of_order_is_decided_in_this_method": false}, "notes_on_the_results": {"notes": ["The highest energy at which K 3p holds most of the states is −10.47 eV, and the next band begins 2.65 eV above that.", "The remaining notes are on the crystal's structure and ground state.", "The crystal's relaxation moved far from the starting structure.", "The crystal's relaxation began in space group R-3m with 18 atoms in the primitive cell, and didn't keep that symmetry.", "The magnetic order is undecided, since the order that was lowest in rougher runs has no final run on this structure.", "The pattern of the opposed spins is in doubt, since the order that was lowest in rougher runs seems to lack a change of structure by which the ground state gained.", "The electrons with a U may settle in several states, and this is the lowest that a search found in this cell."]}, "run_times": {"this_property": ["Our DFT code, r²SCAN+U single point with density of states (18 atoms, 100 k-points, 990-point k-mesh for the density of states, spin-polarised): 3.9 min on 16 vCPUs (Intel Xeon)."]}}